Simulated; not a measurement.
{"formula": "C6H12Cl2GeSe2", "space_group": "Cmc2_1", "property": "Seebeck coefficient against doping and temperature", "of": {"carriers": "electrons"}, "method": {"name": "Boltzmann equation at a constant relaxation time, on r²SCAN's bands with spin–orbit coupling and without rVV10", "program": "The DFT code and BoltzTraP2 26.3.1", "known_error": "In our only tests with gaps over 1 eV in r²SCAN, on three oxides and TiCoSb, whose gaps reach 2.2 eV, it fell short of all 14 measured coefficients, typically by a third. Our checks add no k-points between the lines that a note describes, so a value can occasionally be off by several times what they show, above all where many bands cross near an edge, as in a supercell."}, "notes": ["Each mass is that of one parabolic band with as many electrons and the same conductivity or Seebeck coefficient.", "The values without an axis are for grains of all orientations side by side.", "While one sign of carrier conducts, the coefficient depends on how the relaxation time changes with energy, and not on its length. The second set of values has scattering in proportion to the density of states, which in doped crystals missed measurements by more, nearly always falling short, and sometimes had the wrong sign.", "The highest power factor is sought among the dopings of 10¹⁷ to 10²¹ per cm³ that give the coefficient the carriers' own sign, and leave the Fermi level within 0.5 eV of the gap.", "Doping only moves the Fermi level in the static crystal's bands, which is crude at 10²¹ per cm³. Phonon drag and polarons are left out, and whether the crystal can be so doped or so heated isn't calculated.", "The remaining notes are on the crystal's structure and ground state.", "The gap in r²SCAN+rVV10 is typically 20 to 30% too narrow, by our tests."], "values": {"net_doping_per_cm3": [1e+18, 1e+19, 1e+20, 1e+21], "seebeck_coefficient_microvolt_per_K": {"300 K": [-619, -422, -231, -66], "600 K": [-699, -500, -303, -118], "900 K": [-737, -539, -341, -148]}, "seebeck_coefficient_with_scattering_by_density_of_states_microvolt_per_K": {"300 K": [-552, -355, -172, -49], "600 K": [-654, -456, -262, -96], "900 K": [-705, -506, -310, -126]}, "seebeck_coefficient_by_axis_microvolt_per_K": {"a": {"300 K": [-651, -453, -255, -74], "600 K": [-730, -531, -334, -156], "900 K": [-778, -580, -382, -191]}, "b": {"300 K": [-608, -411, -219, -40], "600 K": [-676, -478, -281, -93], "900 K": [-718, -520, -322, -134]}, "c": {"300 K": [-611, -414, -224, -66], "600 K": [-689, -490, -294, -102], "900 K": [-719, -521, -322, -122]}}, "conductivity_over_relaxation_time_1e18_per_ohm_m_s": {"300 K": [0.019, 0.19, 1.9, 15], "600 K": [0.016, 0.16, 1.6, 14], "900 K": [0.014, 0.14, 1.4, 12]}, "conductivity_over_relaxation_time_by_axis_1e18_per_ohm_m_s": {"a": {"300 K": [0.012, 0.12, 1.3, 12], "600 K": [0.013, 0.13, 1.3, 13], "900 K": [0.013, 0.13, 1.3, 13]}, "b": {"300 K": [0.0052, 0.052, 0.5, 3.3], "600 K": [0.0038, 0.038, 0.37, 2.7], "900 K": [0.003, 0.03, 0.29, 2.3]}, "c": {"300 K": [0.041, 0.4, 3.9, 30], "600 K": [0.032, 0.32, 3.1, 26], "900 K": [0.026, 0.26, 2.6, 21]}}, "fermi_level_above_the_conduction_band_bottom_eV": {"300 K": [-0.12, -0.06, 0.01, 0.12], "600 K": [-0.3, -0.18, -0.06, 0.1], "900 K": [-0.5, -0.32, -0.14, 0.08]}, "conductivity_mass_in_electron_masses": {"300 K": [1.5, 1.5, 1.5, 1.8], "600 K": [1.7, 1.7, 1.8, 2.0], "900 K": [2.0, 2.0, 2.0, 2.3]}, "seebeck_mass_in_electron_masses": {"300 K": [2.7, 2.7, 2.7, 2.3], "600 K": [2.5, 2.4, 2.4, 2.2], "900 K": [2.2, 2.2, 2.2, 2.0]}, "highest_power_factor_over_relaxation_time_1e10_W_per_m_K2_s": {"300 K": 12, "600 K": 22, "900 K": 28}, "doping_at_that_power_factor_per_cm3": {"300 K": 3e+20, "600 K": 5e+20, "900 K": 7e+20}, "seebeck_coefficient_at_that_power_factor_microvolt_per_K": {"300 K": -158, "600 K": -174, "900 K": -179}, "gap_of_these_bands_eV": 2.7}, "structure": {"cell": {"a": 8.985, "b": 11.466, "c": 10.561}, "sites": [["Ge", "4a", 0, 0.0764, -0.003], ["C", "4a", 0, 0.2236, 0.5844], ["C", "4a", 0, 0.4255, 0.2939], ["C", "8b", 0.1446, 0.3796, 0.3491], ["C", "8b", 0.1447, 0.2846, 0.6169], ["H", "4a", 0, 0.1423, 0.6398], ["H", "4a", 0, 0.1959, 0.4852], ["H", "4a", 0, 0.4017, 0.1932], ["H", "4a", 0, 0.4791, 0.7974], ["H", "8b", 0.1504, 0.2845, 0.3481], ["H", "8b", 0.1475, 0.3112, 0.716], ["H", "8b", 0.2394, 0.2274, 0.5983], ["H", "8b", 0.2389, 0.413, 0.2948], ["Se", "8b", 0.1866, 0.4297, 0.5239], ["Cl", "4a", 0, 0.0931, 0.2169], ["Cl", "4a", 0, 0.2727, 0.9522]], "relaxed_in": "r²SCAN+rVV10", "starting_structure": "a measured one from the Crystallography Open Database"}, "ground_state": {"method": "r²SCAN+rVV10", "program": "dft", "energy_above_hull_meV_per_atom": 98, "magnetic_order": "none"}, "notes_on_the_results": {"notes": ["The bands have a gap of 2.70 eV, against a gap of 2.72 eV without spin–orbit coupling.", "Within 0.3 eV of their bottom, the conduction bands have minima at the zone-boundary point k = (0, 1, 0) (one valley), at a point near k = (0.43, 0.33, 0) (2 valleys, in one spin–orbit branch, 0.04 eV higher), at the zone-boundary point k = (0.5, 0.5, 0) (2 valleys, in one spin–orbit branch, 0.06 eV higher) and at a point near k = (0.57, 0.27, 0) (4 valleys, in one spin–orbit branch, 0.18 eV higher). Here k is in the reciprocal axes of the conventional cell. Valleys with a barrier of under 15 meV between them count as one. Where the coupling parts the spins, a valley that is named for a point may lie beside it. Where two bands cross, the interpolation can make the crossing look like a valley.", "The sums count the calculated bands' states within 1.2 eV of the band edges, with BoltzTraP2's limit on the Fermi function's argument (fd._FD_XMAX) set to 60. For the second set, our script finds the mean squared velocity at each energy in bins of 0.005 meV, on up to eight randomly shifted k-meshes.", "BoltzTraP2 interpolated the bands from 529 k-points that symmetry leaves distinct, and misses further points near the edges by about 1 meV. The crystal's lattice planes lie up to 10.6 Å apart, so each k-point near a band edge was put on a line of 12 across the zone, at right angles to those planes. As a check, the sums were repeated with lines of half as many, and with a Fourier series that is smoother from one line to the next, each time with other random shifts. That changes the given tables of Seebeck coefficients and conductivities by 2% or less, with a coefficient's size taken as at least 86 μV/K and at most 500."]}, "run_times": {"this_property": ["r²SCAN single point (46 atoms, 24 k-points): 29 s on 4 vCPUs (AMD EPYC).", "r²SCAN single point (46 atoms, 96 k-points): 24 s on 16 vCPUs (AMD EPYC).", "r²SCAN single point with band energies, 3 runs (46 atoms, 24 k-points): from 18 s (bands at 9 k-points) to 25 s (bands at 43 k-points) on 16 vCPUs (AMD EPYC), summing to 62 s.", "r²SCAN+SOC single point with band energies, 4 runs (46 atoms, 24 k-points): from 58 s (bands at 24 k-points) to 7.7 min (bands at 135 k-points) on 16 vCPUs (Intel Xeon), summing to 19 min.", "r²SCAN+SOC single point with band energies (46 atoms, 24 k-points, bands at 157 k-points): 5.1 min on 16 vCPUs (Intel Xeon).", "BoltzTraP2, band interpolation and Boltzmann transport, 3 runs (46 atoms, 20 bands): from 13 s to 17 s (both of those: 529 irreducible k-points) on 4 vCPUs (AMD EPYC), summing to 46 s.", "BoltzTraP2, band interpolation and search for valleys (46 atoms, 20 bands, 378 irreducible k-points): 2 s on 4 vCPUs (Intel Xeon).", "Together these used 6.8 vCPU-hours."]}}